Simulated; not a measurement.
{"formula": "RbMnF3", "space_group": "Pm-3m", "property": "the electronic and static permittivities, Born charges and optical vibrations at Γ", "method": {"name": "the dielectric response, starting from the crystal as relaxed in r²SCAN+D4", "program": "our DFT code", "run_in": "PBEsol+U", "as_run": ["Perturbation theory here doesn't take r²SCAN+D4 with spin, so the crystal was relaxed again in PBEsol+U, with a U of 3.9 eV on Mn. Its cell is then 1.0% larger, and its gap on the k-mesh is 4.22 eV."], "in_general": "Perturbation theory gives the electronic permittivity and Born charges, without dispersion corrections. Where it can't take the ground state's functional, the crystal is relaxed in another. Harmonic vibrations give the ions' part. Against measurements, r²SCAN's electronic permittivity was typically 5% off (HSE06's 2%), at worst 31% high or 66% low, and the top frequency 3%. Across 120 crystals, r²SCAN's static permittivity was typically 4% off below 20, and 21% above. Our DFT code gives the electrons' response and force constants. A repeat uses VASP. Our own scripts take slopes where VASP gives only forces or Berry phases, impose symmetry and sum rules, find the modes, and apply Gonze and Lee's formulas.", "caveats": ["In our tests on other crystals, without a U, PBEsol's electronic permittivity was typically 10% above measurement, and more at narrow gaps."]}, "notes": ["Our DFT code calculated the response to a field and the vibrations at Γ by perturbation theory in PBEsol+U, for the relaxed crystal, in its magnetic order."], "structure": {"cell": {"a": 4.226}, "sites": [["Rb", "1a", 0, 0, 0], ["Mn", "1b", 0.5, 0.5, 0.5], ["F", "3c", 0, 0.5, 0.5]], "relaxed_in": "r²SCAN+D4", "starting_structure": "a calculated one from the Materials Project"}, "values": {"electronic_permittivity": 2.45, "static_permittivity": 9.3, "refractive_index": 1.565, "birefringence": 0, "lowest_optical_vibration_at_Γ_in_cm⁻¹": 96, "highest_vibration_at_Γ_without_the_longitudinal_shift_in_cm⁻¹": 374, "highest_vibration_at_Γ_with_the_longitudinal_shift_in_cm⁻¹": 456}, "notes_on_the_results": {"notes": ["Perturbation theory here doesn't take r²SCAN+D4 with spin, so the crystal was relaxed again in PBEsol+U, with a U of 3.9 eV on Mn. Its cell is then 1.0% larger, and its gap on the k-mesh is 4.22 eV. In our tests on other crystals, without a U, PBEsol's electronic permittivity was typically 10% above measurement, and more at narrow gaps.", "Electronic permittivity ε∞, with the ions held: 2.45. Well below the gap and above the vibrations, the mean gives a refractive index of 1.565.", "Born charges in e, as means over directions: Rb +1.26, Mn +2.37, F −1.21 (principal values −1.77, −0.93 and −0.93).", "Static permittivity, with the ions free and the cell held: 9.28. Of the 6.83 that the ions add to the mean, 3.00 comes from the vibration at 177 cm⁻¹ (kinetic energy 60% F and 40% Mn), 2.96 from that at 96 cm⁻¹ (56% Rb, 26% F and 18% Mn) and 0.87 from that at 374 cm⁻¹ (85% F and 15% Mn). The polar vibrations' mean frequency, weighted by what each adds and taken over inverse squares, is 127 cm⁻¹.", "Optical vibrations at Γ, without the longitudinal shift, in cm⁻¹: 96* (×3), 133 (×3), 177* (×3), 374* (×3). Those marked * are infrared-active. The lowest one's kinetic energy is 56% Rb, 26% F and 18% Mn, and the highest one's 85% F and 15% Mn. With the field that a long polar wave brings, the highest frequency in any direction is 456 cm⁻¹, and that vibration's kinetic energy is 75% F and 24% Mn."]}, "run_times": {"this_calculation": ["Our DFT code, PBEsol+U single point, 2 runs (10 atoms, spin-polarised): 4 s (4×4×4 k-mesh) and 8 s (7×7×7 k-mesh) on 4 vCPUs (AMD EPYC).", "Our DFT code, PBEsol+U relaxation (10 atoms, 4×4×4 k-mesh, spin-polarised, 4 steps): 8 s on 4 vCPUs (AMD EPYC).", "Our DFT code, PBEsol+U single point with band energies, 2 runs (10 atoms, 7×7×7 k-mesh, spin-polarised): 9 s (bands at 12 k-points) and 10 s (bands at 33 k-points) on 4 vCPUs (AMD EPYC).", "Our DFT code, PBEsol+U DFPT Γ-point phonons, permittivity and Born charges with their ground state (10 atoms, 4×4×4 k-mesh, spin-polarised): 81 s on 4 vCPUs (AMD EPYC).", "Together these used 8.0 vCPU-minutes."]}}